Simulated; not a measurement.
{"formula": "Y3Pd3In2Sn", "space_group": "Amm2", "property": "relaxed structure and formation energy", "method": {"name": "r²SCAN", "program": "dft", "known_error": "On alloys and other crystals with few anions or none in our tests, it missed measured formation enthalpies by 0.05 eV per atom and volumes by 1.5% on average. Its competing phases and elements may have used any of our builds. Put on one zero, their energies agreed within 0.13 meV per atom in nine of ten, but about one magnetic run in fifty ended in another state."}, "notes": ["A learned potential took the relaxation's first steps, and DFT finished it. No distortion of lower symmetry was looked for, except any that an order of spins or orbitals brings, so the crystal may be unstable against one.", "The values with spin–orbit coupling rest on a further run, with no atom moved. All the others leave it out.", "The hull is built from a list of measured and predicted phases of these elements, in the same method. Most of those were relaxed by a learned potential and then loosely by DFT, which in a few left the potential's cell as it was.", "In our tests the cohesive energies of 22 transition metals missed by 0.4 eV per atom on average, and a compound carries its elements' errors in proportion.", "The states at the Fermi level are averaged over about 0.1 eV.", "A label such as Y1 counts that element's sites, in the structure's order.", "Our list of phases has no other structure of this formula, so none was compared.", "r²SCAN puts grey tin, the reference for Sn, about 0.1 eV per atom too far below white tin, the metal (against the real difference in Mehl et al., arXiv:2010.07168). So a metal's formation energy can be about 0.1 eV too high for each Sn atom, as our fit to measured intermetallics also finds, with a wide scatter. That changes its energy above the hull only where elemental Sn is a competing phase."], "values": {"formation_energy_eV_per_atom": -0.933, "energy_above_hull_meV_per_atom": 0, "cohesive_energy_eV_per_atom": 4.57, "band_gap_eV": 0.0, "states_at_fermi_level_per_eV_per_atom": 0.52, "unenhanced_sommerfeld_coefficient_mJ_per_K2_per_mol_of_atoms": 1.21, "density_g_per_cm3": 7.95, "volume_Å3_per_atom": 21.69, "magnetic_order": "none", "formation_energy_with_spin_orbit_eV_per_atom": -0.933, "band_gap_with_spin_orbit_eV": 0.0, "states_at_fermi_level_with_spin_orbit_per_eV_per_atom": 0.51, "dimensions_of_bonding": 3, "is_polar": true, "nearest_neighbours_Å": {"Pd–Sn": 2.74, "Pd–In": 2.78, "Y–Pd": 3.01}, "neighbours": {"Y1": "5 Pd (4 at 3.01 and 1 at 3.17 Å), 2 Sn at 3.21 Å and 4 In at 3.32 Å", "Y2": "5 Pd (2 at 3.01, 2 at 3.02 and 1 at 3.11 Å), 4 In (2 at 3.18 and 2 at 3.36 Å) and 2 Sn at 3.35 Å", "Pd1": "2 Sn at 2.74 Å, 4 In at 2.78 Å and 3 Y (2 at 3.11 and 1 at 3.17 Å)", "Pd2": "1 Sn at 2.87 Å, 2 In at 2.89 Å and 6 Y (4 at 3.01 and 2 at 3.02 Å)", "In": "4 Pd (2 at 2.78 and 2 at 2.89 Å) and 6 Y (2 at 3.18, 2 at 3.32 and 2 at 3.36 Å)", "Sn": "4 Pd (2 at 2.74 and 2 at 2.87 Å) and 6 Y (2 at 3.21 and 4 at 3.35 Å)"}, "shortest_distances_of_other_pairs_Å": {"In–In": 3.46, "In–Sn": 3.5, "Y–Y": 3.8, "Pd–Pd": 3.8, "Sn–Sn": 3.8}, "lowest_mixture_of_other_formulas": [{"formula": "YPdIn", "space_group": "P-62m", "share_of_atoms": 0.667, "formation_energy_eV_per_atom": -0.903, "structure_is_from": "the Materials Project"}, {"formula": "YPdSn", "space_group": "Pnma", "share_of_atoms": 0.333, "formation_energy_eV_per_atom": -0.989, "structure_is_from": "the Materials Project"}], "energy_above_that_mixture_meV_per_atom": -1}, "structure": {"cell": {"a": 3.799, "b": 13.302, "c": 7.726}, "sites": [["Y", "2a", 0, 0, 0], ["Y", "4d", 0, 0.2043, 0.3931], ["Pd", "2a", 0, 0, 0.5892], ["Pd", "4e", 0.5, 0.1661, 0.0968], ["In", "4e", 0.5, 0.1302, 0.7276], ["Sn", "2b", 0.5, 0, 0.3343]], "relaxed_in": "r²SCAN", "before_relaxation": {"source": "a guess, made by putting other elements into another crystal's structure, and relaxing or resizing it with learned potentials", "space_group": "Amm2", "cell": {"a": 3.849, "b": 13.212, "c": 7.702}, "sites": [["Y", "2a", 0, 0, 0], ["Y", "4d", 0, 0.2039, 0.3937], ["Pd", "2a", 0, 0, 0.588], ["Pd", "4e", 0.5, 0.1659, 0.097], ["In", "4e", 0.5, 0.129, 0.7271], ["Sn", "2b", 0.5, 0, 0.3365]]}}, "notes_on_the_results": {"notes": ["The formation energy is relative to hcp Y (ferromagnetic in r²SCAN, unlike the real metal; the moments lower that metal by about 40 meV per Y atom), fcc Pd (ferromagnetic in r²SCAN, unlike the real metal; the moments lower that metal by about 10 meV per Pd atom), tetragonal In and grey Sn.", "The relaxed crystal is itself among the listed phases, one built by analogy with a form of Ce₃Pd₃In₂Sn.", "No lower state came from starting with parallel or opposed spins."]}, "run_times": {"relaxation_and_ground_state": ["The learned potential PET-MAD, first guess at the structure, which DFT may not use (9 atoms): 10 s on 4 vCPUs (Intel Xeon).", "r²SCAN single point, 9 runs (9 atoms): from 12 s (168 k-points, light settings) to 29 s (480 k-points) on 4 vCPUs (AMD EPYC), summing to 3.2 min.", "r²SCAN single point, 5 runs (spin-polarised, light settings): from 12 s (9 atoms, 168 k-points) to 22 s (18 atoms, 90 k-points) on 16 vCPUs (AMD EPYC), summing to 95 s.", "r²SCAN relaxation, 2 runs (9 atoms): 13 s (180 k-points, 4 steps) and 27 s (480 k-points, 7 steps) on 16 vCPUs (AMD EPYC).", "r²SCAN single point with band energies (9 atoms, 210 k-points, bands at 211 k-points): 22 s on 16 vCPUs (AMD EPYC).", "r²SCAN single point with density of states (9 atoms, 128 k-points, 1,024-point k-mesh for the density of states): 12 s on 16 vCPUs (AMD EPYC).", "r²SCAN+SOC single point with density of states (9 atoms, 128 k-points, 1,024-point k-mesh for the density of states): 50 s on 16 vCPUs (AMD EPYC).", "Together these used 72 vCPU-minutes."]}}